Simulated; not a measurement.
{"formula": "ScP2S6", "space_group": "R3", "property": "lattice thermal conductivity", "of": {"temperature_K": 600}, "method": {"name": "the phonons' Boltzmann equation with three-phonon, four-phonon and isotope scattering but none by electrons, and wave-like tunnelling between branches, on forces from r²SCAN+rVV10", "program": "The DFT code, phono3py 4.13 and FourPhonon 1.3, with our own scripts for the force constants", "known_error": "In our test on six metals, against the lattice's part in published calculations that have the electrons' scattering, three came within 15% and three were about 2 to 4 times too high, and four carbides and nitrides that we checked for their high values were 4 to 9 times too high."}, "notes": ["The crystal is taken as perfectly ordered, and any mixing of its elements on one kind of site, as in a solid solution, would usually lower the conductivity, and greatly if their masses differ widely.", "The conductivity is a mean over directions, for the perfect lattice as it is at 0 K, whether or not that survives to this temperature.", "The force constants were fitted to the forces in 158 randomly displaced supercells, without the long-range forces of Born charges, which need a gap.", "Across weak bonds the value is the least sure: in three layered crystals, other random supercells moved it by 11 to 24%, and the ratio of the best direction to the worst by up to 37%.", "The strongest bonds set the cubic forces' share, which says little of a loosely held atom.", "The carriers' medians are weighted by the heat that each mode carries, and that of the free path needn't be the product of the other two. These medians follow whichever modes still carry the heat, so more scattering can raise them.", "The carriers' speed along a direction is only its part that way, and the figures that name no direction are of the mean.", "Branches are counted from the lowest at each wavevector.", "The phonons' mesh has 1,089 wavevectors, and a listed mode's share of the heat is that of all its equivalent wavevectors together. The modes nearest Γ also stand for the longer waves that the mesh misses, so their shares, and those of the lowest frequencies, depend on the mesh.", "Tunnelling between branches is in the conductivity, and is left out of the shares of the heat and of the medians.", "An element's sites are numbered in the order in which the structure lists them.", "The heat capacity and the diffusivity too are the vibrations' alone.", "The supercells' electrons are smeared by 0.2 eV, which weakens any anomaly that comes from the Fermi surface.", "Wavevectors q are in the reciprocal axes of the conventional cell."], "caution": "Some of these results are doubtful; see the notes after them.", "structure": {"cell": {"a": 6.071, "c": 19.154}, "sites": [["Sc", "3a", 0, 0, 0], ["P", "3a", 0, 0, 0.2731], ["P", "3a", 0, 0, 0.393], ["S", "9b", 0.0184, 0.3389, 0.0857], ["S", "9b", 0.0214, 0.6844, 0.9134]], "relaxed_in": "r²SCAN+rVV10", "starting_structure": "a calculated one from the Alexandria database"}, "values": {"conductivity_W_per_m_K": 1.5, "conductivity_by_axis_W_per_m_K": {"a": 2.0, "b": 2.0, "c": 0.67}, "isotopically_pure_conductivity_W_per_m_K": 1.5, "conductivity_in_100_nm_grains_W_per_m_K": 1.3, "conductivity_by_axis_within_one_100_nm_grain_W_per_m_K": {"a": 1.6, "b": 1.6, "c": 0.53}, "frequency_below_which_heat_is_carried_in_100_nm_grains_cm-1": {"50%": 46, "90%": 98}, "percent_of_heat_by_the_lowest_three_branches_in_100_nm_grains": 88, "lattice_thermal_diffusivity_mm2_per_s": 0.87, "isochoric_heat_capacity_MJ_per_m3_K": 1.75, "heat_carriers": {"median_free_path_nm": 16, "median_speed_km_per_s": 2.4, "median_lifetime_ps": 6.0, "percent_of_heat_capacity_that_carries_half_the_heat": 1.1}, "heat_carriers_along_the_best_direction": {"median_speed_km_per_s": 1.9, "median_lifetime_ps": 5.5, "percent_of_heat_capacity_that_carries_half_the_heat": 0.74}, "heat_carriers_along_the_worst_direction": {"median_speed_km_per_s": 1.8, "median_lifetime_ps": 9.3, "percent_of_heat_capacity_that_carries_half_the_heat": 0.18}, "frequency_below_which_heat_is_carried_cm-1": {"50%": 41, "90%": 85}, "percent_of_heat_by_frequency_cm-1": {"0 to 20": 10, "20 to 40": 39, "40 to 60": 27, "60 to 80": 12, "80 to 100": 4, "100 to 120": 2, "120 to 140": 2, "over 140": 4}, "percent_of_heat_by_branch": {"1": 27, "2": 31, "3": 32, "4": 2, "5": 1, "6": 1, "7 to 27": 6}, "modes_that_carry_the_most_heat": [{"branch": 3, "at": "q = (1/11, 0, 0)", "equivalent_wavevectors": 6, "frequency_cm-1": 27, "speed_km_per_s": 4.7, "lifetime_ps": 18, "percent_of_heat": 5.6}, {"branch": 2, "at": "q = (1/11, 0, 0)", "equivalent_wavevectors": 6, "frequency_cm-1": 15, "speed_km_per_s": 2.6, "lifetime_ps": 36, "percent_of_heat": 3.5}, {"branch": 3, "at": "q = (1/11, 0, 1/3)", "equivalent_wavevectors": 6, "frequency_cm-1": 30, "speed_km_per_s": 4.2, "lifetime_ps": 12, "percent_of_heat": 2.7}, {"branch": 3, "at": "q = (0, 1/11, 1/3)", "equivalent_wavevectors": 6, "frequency_cm-1": 30, "speed_km_per_s": 4.2, "lifetime_ps": 11, "percent_of_heat": 2.5}, {"branch": 1, "at": "q = (1/11, 0, 1/3)", "equivalent_wavevectors": 6, "frequency_cm-1": 17, "speed_km_per_s": 2.7, "lifetime_ps": 20, "percent_of_heat": 1.9}, {"branch": 1, "at": "q = (0, 1/11, 1/3)", "equivalent_wavevectors": 6, "frequency_cm-1": 17, "speed_km_per_s": 2.5, "lifetime_ps": 23, "percent_of_heat": 1.9}, {"branch": 2, "at": "q = (0, 1/11, 1/3)", "equivalent_wavevectors": 6, "frequency_cm-1": 21, "speed_km_per_s": 2.6, "lifetime_ps": 21, "percent_of_heat": 1.9}, {"branch": 2, "at": "q = (1/11, 0, 1/3)", "equivalent_wavevectors": 6, "frequency_cm-1": 21, "speed_km_per_s": 2.7, "lifetime_ps": 20, "percent_of_heat": 1.9}], "heat_capacity_weighted_anharmonic_linewidth_percent_of_frequency": 4.2, "cubic_forces_at_classical_thermal_displacements_percent_of_harmonic": 28, "four_phonon_percent_of_heat_carrying_phonons_scattering": 12, "tunnelling_percent_of_conductivity": 11}, "ground_state": {"method": "r²SCAN+rVV10", "program": "dft", "energy_above_hull_meV_per_atom": 96, "magnetic_order": "none"}, "notes_on_the_results": {"notes": ["In r²SCAN+rVV10 the crystal has no gap, or one of under 0.1 eV. Heat that electrons carry, which is most of a good metal's, is left out, and so is their scattering of phonons. In our test, InAs, InSb and black phosphorus, whose calculated gaps are under 0.1 eV, came within 13% of their measured conductivities. Cu, TiC and θ-TaN came within 15% of the lattice's part in published calculations that have that scattering, but W was 4 times as high. Al was about 2 to 3.5 times as high as published even without it. TiN, HfN, TaC and NbC, which were checked for their high values, were 4 to 9 times as high as published lattice parts.", "The conductivity would be 13% higher without four-phonon scattering, and 1% lower in the relaxation-time approximation.", "Our own correction for the longest sound waves, which phono3py's mesh samples poorly, gives 10% of the conductivity.", "The grains' walls are taken to scatter every phonon. The conductivity in grains includes 0.17 W/(m K) of tunnelling, which was calculated again with the walls' scattering added to the modes' widths. The values by axis within one grain include tunnelling.", "Tunnelling isn't calculated again for the mean values without four-phonon scattering and with one isotope of each element, but is held at 0.17 W/(m K).", "By the fitted force constants, the lowest optical mode at Γ is 98 cm⁻¹, with 90% of its kinetic energy on S (50% on S2 and 40% on S1); and the lowest mode of the waves that double the cell, at q = (0, 0, 3/2), is 28 cm⁻¹, moving the atoms mostly perpendicular to c, with 63% of its kinetic energy on S (34% on S2 and 30% on S1), 21% on P (11% on P1 and 10% on P2) and 16% on Sc. Under 40 cm⁻¹ the fit can be off by tens of cm⁻¹, and can hide a weak instability. A mode can be low because its atoms are heavy, so these shares needn't show which atom is held most loosely.", "At 600 K its phonons are strongly damped. Heat then also shifts their frequencies, which is left out, and can change the value by a third or more.", "A separate calculation of its harmonic spectrum, by frozen waves, found no imaginary mode at its own wavevectors."]}, "run_times": {"this_property": ["Drawing of randomly displaced supercells: 1 s on 4 vCPUs (Intel Xeon).", "r²SCAN+rVV10 single point, 162 runs: from 6 s (27 atoms, 32 k-points) to 68 s (36 atoms, 24 k-points) on 16 vCPUs, summing to 43 min.", "phono3py and FourPhonon, phonon Boltzmann transport with three-phonon scattering and randomly sampled four-phonon processes, after a fit of force constants to given forces (9 atoms, 1,089 three-phonon q-points): 3.8 min on 16 vCPUs (AMD EPYC).", "Together these used 13 vCPU-hours."]}}